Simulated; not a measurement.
{"formula": "Ba2YAlSe5", "space_group": "P-1", "property": "point defect", "of": {"defect": "Mg on Al's site"}, "method": {"name": "r²SCAN+rVV10 supercell at one k-point, searched from several starting structures in PBEsol, corrected for its size, and set against HSE06's band edges", "program": "VASP 6.6.1, with our DFT code for the band edges and the permittivity, and pydefect 0.10.1 for the correction", "known_error": "Twenty-four acceptors' levels were 0.26 eV from measured ones on average, and mostly too deep, and localised holes were up to 0.8 eV too deep; formation energies were 0.5 eV off for Schottky and Frenkel pairs, nearly all in halides, and a like calculation of neutral oxygen vacancies was 0.8 eV off."}, "notes": ["Charges from +1 to −1 were calculated, in a supercell of 54 atoms whose images lie 10.6 Å apart. There, at one mean-value k-point, away from Γ, VASP relaxed ten defect structures with PBEsol, and then, with r²SCAN+rVV10, the best at each charge that the defect held. A relaxation stops, often at its first step in the second functional, once it is predicted to gain under 4 meV more in the first or 8 meV in the second, and that gain is counted. One that runs out of steps may have up to 50 meV left. The size correction (after Kumagai and Oba) uses a static permittivity of 11.5 to 12.5 by axis.", "The remaining notes are on the crystal's structure and ground state.", "The gap in r²SCAN+rVV10 is typically 20 to 30% too narrow, by our tests."], "caution": "Some of these results are doubtful; see the notes after them.", "values": {"host_band_gap_eV": 2.53, "stable_charges": [0, -1], "further_charges_may_be_stable": true, "transition_levels": [{"charges": "0/-1", "above_valence_band_eV": 0.68, "below_conduction_band_eV": 1.86, "kind": "hole localised at the defect"}], "formation_energy_with_fermi_level_at_valence_band_top_eV": {"+1": 1.29, "0": 0.91, "-1": 1.59}, "formation_energy_with_fermi_level_in_mid_gap_eV": 0.32, "growth_for_these_energies": {"favours_the_defect": "most", "chemical_potentials_from_elements_at_0_K_eV": {"Mg": -2.82, "Al": -2.83}, "in_equilibrium_with": ["solid BaY₂Se₄ from the Materials Project", "solid BaSe₃ from the Materials Project", "solid MgSe from the Materials Project", "solid Ba₂MgSe₃ (structure by analogy)"]}, "unpaired_electrons": {"0": 1, "-1": 0}, "capture_of_a_carrier": {"charge_before": 0, "captures": "electron", "zero_phonon_line_eV": 1.86, "relaxation_energy_eV": 0.67, "mean_phonon_energy_meV": 20, "huang_rhys_factor": 32.8, "classical_barrier_to_nonradiative_capture_eV": 0.53, "emission_peak_if_radiative_eV": 1.19, "emission_width_at_300_K_eV": 0.45}}, "structure": {"cell": {"a": 7.293, "b": 8.683, "c": 9.424, "alpha": 103.57, "beta": 102.9, "gamma": 107.46}, "sites": [["Ba", "2i", 0.1308, 0.4759, 0.2893], ["Ba", "2i", 0.1627, 0.991, 0.2951], ["Y", "2i", 0.4977, 0.2295, 0.998], ["Al", "2i", 0.3044, 0.3717, 0.6899], ["Se", "2i", 0.008, 0.7582, 0.5057], ["Se", "2i", 0.2037, 0.9108, 0.9453], ["Se", "2i", 0.2117, 0.4076, 0.9252], ["Se", "2i", 0.4815, 0.6499, 0.6876], ["Se", "2i", 0.488, 0.1866, 0.6852]], "relaxed_in": "r²SCAN+rVV10", "starting_structure": "a guess, made by putting other elements into another crystal's structure, and relaxing or resizing it with learned potentials"}, "ground_state": {"method": "r²SCAN+rVV10", "program": "our DFT code", "energy_above_hull_meV_per_atom": 0, "magnetic_order": "none"}, "notes_on_the_results": {"notes": ["Aligned by the mean electrostatic potential, HSE06's valence-band top lies 0.30 eV below r²SCAN+rVV10's, and its conduction-band bottom 0.17 eV above r²SCAN+rVV10's, whose gap is 2.06 eV with the supercell's settings. Unless it is said below, a deep level stays put while those edges move, so its depth changes by that edge's shift.", "At the level (0/−1) the hole is localised on a pair of Se that were 3.74 Å apart. Its energy is taken from the orbital that it empties, in the distorted cell with that orbital filled, since r²SCAN would spread it out, and moves with the valence-band top from r²SCAN to HSE06. It isn't known whether the defect can turn positive, since no starting structure put a second hole into the first one's distortion.", "At a charge of −1, it has 4 Se at 2.46 to 2.59 Å, where Al had 4 Se at 2.34 to 2.44 Å. At a charge of 0 the defect has the localised hole. It is shared by two Se, which close from 3.74 to 3.32 Å and hold 41% and 31% of its orbital.", "At a charge of +1 it or the atoms near it can rearrange, but the best such structure that was found misses being stable by 0.37 eV where it comes nearest: it has 4 Se at 2.40 to 2.54 Å, where Al had 4 Se at 2.34 to 2.44 Å, and lies 0.6 Å off the site, and one Se atom has moved 0.9 Å off its site, and two Se have formed a bond of 2.47 Å.", "At a charge of 0 the defect can capture an electron from the conduction-band bottom, which frees 1.86 eV. The atoms then move, by 5.2 amu^½ Å in mass-weighted distance, and give 0.67 eV to phonons, so the emission peaks at 1.19 eV. Of that relaxation, 0.18 eV is the correction for the cell's size, mostly for the ions' polarisation beyond it. The motion and its forces are only those within the cell. By the forces that set off that motion, the phonons' mean energy is 20 meV, and so the Huang–Rhys factor is 33. That makes the band 0.27 eV wide at half its height in the cold, and 0.45 eV at 300 K. The two states' parabolas cross 0.53 eV up, which is the classical barrier to capture without light. Any error in HSE06's gap passes into these energies. Stiff modes rule the phonons' mean energy, so the Huang–Rhys factor is a lower bound. In our tests in GaN, this method's emission peaks were 0.15 to 0.9 eV too low.", "With the Fermi level less than 0.95 eV below the conduction-band bottom its energy is below zero, so it would form until it had pushed the Fermi level back.", "Only the nearest neighbours are listed, so longer bonds may be left out. HSE06 often makes so wide a gap too narrow, by a few tenths of an eV or, in the widest, by over 2 eV, so levels may lie further from one edge or both than is given, and one just inside the true gap may be missed. The edges' error also passes into the formation energies of charged states, and of those with a shallow or localised carrier."]}, "run_times": {"this_property": ["Our DFT code, r²SCAN single point (18 atoms, 24 k-points): 19 s on 4 vCPUs (AMD EPYC).", "Our DFT code, r²SCAN single point (18 atoms, 80 k-points): 17 s on 16 vCPUs (AMD EPYC).", "Our DFT code, r²SCAN single point with band energies, 3 runs (18 atoms, 24 k-points): from 10 s (bands at 14 k-points) to 22 s (bands at 93 k-points) on 16 vCPUs (AMD EPYC), summing to 44 s.", "Our DFT code, HSE06 single point with band energies (18 atoms, 24 k-points, bands at 1 k-point): 3.9 min on 32 vCPUs (Intel Xeon).", "Our DFT code, r²SCAN single point with band energies (18 atoms, 36 k-points, bands at 4 k-points): 8 s on 16 vCPUs (AMD EPYC).", "Our DFT code, r²SCAN DFPT Γ-point phonons, permittivity and Born charges with their ground state (18 atoms, 36 k-points, further k-points of its own for the field's response): 94 s on 16 vCPUs (AMD EPYC).", "pydefect, finite-size charge corrections, 17 runs: 1 to 3 s each on 4 vCPUs, summing to 36 s.", "Its runs, timed or not, include those on the perfect crystal, and any on an element, but not those behind its hull of competing phases."]}}